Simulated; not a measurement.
{"material": "amorphous SiO₂/largely crystalline HfO₂ with an oxide layer of Pa", "family": "dipole layers between amorphous silica and largely crystalline hafnia", "design": {"dopant": "Pa", "codopant": null, "share": 50}, "added_cations_1e14_per_cm2": {"Pa": 7.26}, "method": "Learned potentials made this structure. NEP89 quenched the two films, and PET-MAD relaxed them, and then, with every mass set to 25 u, melted the middle of the stack at 5000 K, held it at 3200 K for 4.5 ps, cooled it to 1400 K in 9 ps and then to 100 K, and relaxed it. r²SCAN at 500 eV (PAW, Γ point, dipole correction) then relaxed it for up to 12 steps, towards 0.12 eV/Å. Atoms tagged 0 stayed where the potentials put them, and those tagged 2 moved as one body. The undoped stacks' and crystalline oxides' values were calculated beforehand in the DFT code, with the same PAW files. A threshold shift is the vacuum step of a blank, which is the same stack with a layer of HfO₂, less this stack's.", "check_against_measurements": "This method missed its check: for six elements, differences between mean shifts were 0.32 V off, where 0.25 was allowed and predicting no change gives 0.44. That supports a large change's direction, and not its size. The other quantities are unchecked. No measured shift was compared for Pa.", "limits": "There is no silicon channel, gate metal or fixed charge, and the layer was put at the interface by hand. The potentials have no explicit long-range electrostatics. PET-MAD's energies favour large dipoles more than r²SCAN's do, so it probably exaggerates differences between layers. The slab's free faces can set its gap. The melt's height is fixed by an assumed volume for each oxide, which the added thickness mostly repeats.", "note": "This is one small glass. Its step scatters from glass to glass by 0.6 to 1.2 V, depending on the layer, so only the mean of many is a prediction. A state's shares are as the DFT code divides it among the atoms, and another division would give other shares.", "zero_of_the_shifts": "The blank only adds HfO₂ to HfO₂, which should shift nothing, yet its vacuum step lies 0.26 ± 0.05 V from that of the stack with no layer, for an unknown cause. So the zero of these shifts is unsure by about that much, and those from the blank were mostly more negative than the measured ones.", "threshold_shift_of_all_cells_V": {"mean": -0.263, "standard_error": 0.056, "cells": 127, "mean_from_the_stack_with_no_layer": 0.001}, "r2SCAN": {"vacuum_step_hafnia_less_silica_eV": -1.425, "slab_gap_eV": 2.831, "highest_filled_state_shares": {"O": 0.95, "Si": 0.0, "Hf": 0.05, "Pa": 0.0}, "lowest_empty_state_shares": {"O": 0.1, "Si": 0.0, "Hf": 0.0, "Pa": 0.9}, "threshold_shift_V": -0.167, "largest_force_left_eV_per_angstrom": 0.116, "dopants": {"Pa": {"effective_coordination_number": 5.41, "oxygen_bond_angstrom": 2.175, "share_of_its_oxygens_on_Si": 0.34, "share_of_its_oxygens_on_Hf": 0.58}}, "Si_O_Si_bridges": 41, "oxygens_on_one_Si": 14, "O_O_bonds": 0}, "structure_from_the_learned_potentials": {"cell_angstrom": [10.5, 10.5, 30.0], "elements": "O O O Si O Si O Si O O O Si Si O Si O Si O O Si O O O Si Si O O O Si Si O Si O Si O Si O Si O Si O O Si O Si O O O O Si O O O O O O O O O O Si O Si O Si O O O O O Si O O O O O Hf O Hf Hf Hf Hf O O O O Hf O O Hf O O Hf O O Hf O O Hf O O O Hf O O O O Hf O Hf Hf O O O Hf O Hf O Hf O Hf O O Hf O O O O O O O O O O Hf Hf O Hf O Hf O O Hf O Pa O O O Pa O Pa O O O O O O O O Pa O O O O Pa O Pa O Pa Pa O O", "tags": "0001011001011100000101101101110001101010100110110100101011000011010100011111211122112121222222122211211121212212221112121112222121121121221221121111111111111111111111111111", "positions_angstrom": [[5.747, 2.725, 7.738], [1.735, 3.892, 5.769], [0.318, 4.396, 7.916], [6.087, 3.326, 9.198], [6.294, 5.914, 7.598], [3.6, 4.302, 10.564], [1.044, 6.36, 9.436], [0.259, 4.372, 6.289], [9.318, 0.576, 5.508], [7.394, 10.383, 17.02], [5.131, 6.697, 5.502], [8.1, 9.044, 12.74], [0.839, 4.746, 9.39], [4.64, 5.448, 16.818], [8.843, 1.992, 6.168], [10.344, 5.91, 5.885], [7.461, 5.685, 8.7], [9.013, 8.357, 6.148], [1.593, 8.544, 7.872], [5.247, 9.71, 11.763], [6.5, 4.325, 5.547], [4.206, 8.973, 12.82], [1.216, 2.43, 16.188], [5.953, 2.95, 6.149], [1.434, 7.923, 9.362], [6.805, 9.773, 12.125], [3.918, 0.04, 8.735], [1.512, 10.43, 12.148], [10.149, 2.626, 11.135], [4.116, 8.93, 9.128], [9.634, 3.344, 5.678], [9.035, 6.769, 6.35], [1.346, 0.962, 8.54], [4.917, 4.443, 15.572], [4.004, 3.214, 11.74], [6.416, 5.857, 5.969], [0.371, 8.766, 10.23], [2.049, 9.017, 6.389], [6.159, 2.292, 10.421], [10.226, 0.905, 8.571], [7.192, 6.468, 10.067], [4.352, 7.884, 7.841], [3.193, 3.701, 6.498], [0.998, 2.608, 12.068], [7.072, 6.469, 11.687], [0.735, 9.336, 5.532], [2.894, 8.265, 9.985], [5.586, 6.856, 12.157], [9.304, 1.963, 7.737], [5.344, 2.22, 11.845], [8.743, 6.346, 7.922], [9.842, 10.011, 7.844], [8.566, 1.828, 15.484], [4.4, 3.028, 5.584], [5.255, 9.058, 10.262], [3.531, 5.275, 6.978], [4.888, 4.368, 9.58], [2.248, 4.004, 9.731], [7.236, 1.981, 5.833], [2.794, 10.474, 6.497], [9.833, 9.723, 6.244], [7.792, 6.409, 5.394], [0.482, 9.22, 11.781], [6.266, 2.601, 13.11], [3.943, 6.858, 6.605], [9.948, 1.359, 10.115], [7.516, 4.09, 9.017], [10.239, 4.09, 10.387], [2.828, 7.73, 5.791], [3.059, 2.506, 7.62], [2.815, 0.906, 7.849], [4.703, 0.736, 11.886], [5.655, 2.696, 20.852], [9.093, 7.992, 20.988], [4.894, 8.288, 16.443], [1.465, 5.201, 17.238], [0.433, 5.656, 24.175], [1.221, 8.076, 12.732], [3.092, 1.702, 16.723], [0.062, 1.177, 20.488], [2.184, 8.32, 23.071], [7.432, 5.656, 24.175], [9.357, 4.335, 17.33], [3.256, 2.662, 18.518], [7.434, 6.909, 22.592], [9.84, 0.463, 17.432], [9.182, 8.32, 23.074], [10.213, 3.746, 14.306], [7.431, 4.185, 22.788], [5.68, 3.069, 23.077], [0.432, 9.435, 22.788], [9.181, 4.508, 24.603], [7.434, 0.404, 24.181], [7.43, 1.658, 22.6], [3.907, 8.16, 18.894], [0.433, 0.403, 24.182], [5.687, 9.757, 24.603], [2.182, 4.506, 24.605], [1.729, 4.169, 19.214], [8.681, 5.838, 15.178], [7.435, 9.437, 22.784], [7.643, 2.44, 18.223], [9.178, 10.142, 15.595], [7.996, 9.265, 14.32], [5.677, 1.701, 24.554], [2.726, 10.321, 17.41], [2.181, 6.949, 24.543], [0.345, 7.266, 20.26], [5.682, 6.951, 24.545], [3.931, 5.656, 24.173], [3.827, 1.864, 20.373], [3.929, 4.183, 22.785], [9.18, 9.755, 24.606], [9.184, 1.699, 24.554], [9.994, 2.447, 17.134], [7.122, 8.461, 18.807], [6.847, 1.879, 16.579], [2.18, 1.696, 24.556], [8.914, 9.448, 18.588], [5.68, 4.51, 24.599], [2.289, 9.522, 19.198], [2.688, 7.585, 15.098], [5.696, 8.05, 21.004], [2.18, 3.066, 23.08], [0.432, 6.908, 22.59], [3.933, 6.909, 22.59], [2.185, 9.754, 24.601], [3.078, 5.678, 19.238], [9.185, 6.949, 24.547], [9.336, 7.05, 18.745], [2.208, 8.072, 20.888], [0.432, 1.656, 22.598], [0.241, 9.605, 19.632], [4.594, 0.204, 19.469], [9.18, 3.068, 23.079], [4.088, 6.909, 20.527], [3.929, 1.657, 22.598], [5.685, 8.32, 23.071], [1.414, 7.762, 18.276], [3.935, 0.403, 24.181], [3.937, 9.436, 22.787], [7.896, 4.626, 20.011], [7.597, 2.594, 20.212], [0.432, 4.183, 22.788], [3.667, 6.606, 13.111], [7.512, 5.036, 12.298], [8.91, 2.599, 12.169], [0.488, 10.124, 14.833], [2.306, 9.627, 13.977], [8.643, 0.597, 19.92], [1.735, 3.118, 13.958], [0.474, 5.353, 20.121], [6.37, 3.68, 15.714], [2.324, 3.2, 20.931], [9.498, 9.679, 12.224], [5.031, 1.084, 16.626], [2.838, 1.1, 14.609], [4.943, 5.334, 14.231], [5.548, 5.675, 20.038], [3.008, 6.733, 17.177], [0.43, 2.459, 18.94], [9.398, 8.503, 16.711], [2.202, 5.095, 13.768], [3.313, 5.713, 11.27], [7.374, 6.589, 20.224], [3.686, 3.379, 15.534], [9.787, 6.247, 16.715], [2.116, 0.607, 20.444], [5.398, 9.535, 17.83], [8.104, 3.705, 13.762], [8.144, 7.505, 12.279], [9.375, 2.771, 21.059]]}, "structure_after_r2SCAN": {"cell_angstrom": [10.5, 10.5, 30.0], "elements": "O O O Si O Si O Si O O O Si Si O Si O Si O O Si O O O Si Si O O O Si Si O Si O Si O Si O Si O Si O O Si O Si O O O O Si O O O O O O O O O O Si O Si O Si O O O O O Si O O O O O Hf O Hf Hf Hf Hf O O O O Hf O O Hf O O Hf O O Hf O O Hf O O O Hf O O O O Hf O Hf Hf O O O Hf O Hf O Hf O Hf O O Hf O O O O O O O O O O Hf Hf O Hf O Hf O O Hf O Pa O O O Pa O Pa O O O O O O O O Pa O O O O Pa O Pa O Pa Pa O O", "tags": "0001011001011100000101101101110001101010100110110100101011000011010100011111211122112121222222122211211121212212221112121112222121121121221221121111111111111111111111111111", "positions_angstrom": [[5.747, 2.725, 7.738], [1.735, 3.892, 5.769], [0.318, 4.396, 7.916], [6.104, 3.307, 9.191], [6.294, 5.914, 7.598], [3.63, 4.276, 10.549], [1.06, 6.344, 9.44], [0.259, 4.372, 6.289], [9.318, 0.576, 5.508], [7.455, 10.208, 17.044], [5.131, 6.697, 5.502], [8.103, 9.026, 12.696], [0.86, 4.732, 9.384], [4.596, 5.217, 16.742], [8.843, 1.992, 6.168], [10.344, 5.91, 5.885], [7.461, 5.685, 8.7], [9.013, 8.357, 6.148], [1.593, 8.544, 7.872], [5.22, 9.647, 11.736], [6.5, 4.325, 5.547], [4.178, 8.852, 12.756], [1.38, 2.326, 16.188], [5.953, 2.95, 6.149], [1.427, 7.912, 9.355], [6.776, 9.699, 12.105], [3.918, 0.04, 8.735], [1.528, 10.361, 12.092], [10.197, 2.608, 11.154], [4.102, 8.927, 9.111], [9.634, 3.344, 5.678], [9.035, 6.769, 6.35], [1.346, 0.962, 8.54], [4.987, 4.245, 15.509], [4.032, 3.165, 11.706], [6.416, 5.857, 5.969], [0.333, 8.728, 10.215], [2.049, 9.017, 6.389], [6.165, 2.235, 10.386], [10.226, 0.905, 8.571], [7.225, 6.458, 10.074], [4.352, 7.884, 7.841], [3.193, 3.701, 6.498], [1.042, 2.548, 12.093], [7.204, 6.416, 11.689], [0.735, 9.336, 5.532], [2.881, 8.267, 9.975], [5.722, 6.789, 12.2], [9.304, 1.963, 7.737], [5.367, 2.162, 11.818], [8.743, 6.346, 7.922], [9.842, 10.011, 7.844], [8.584, 1.65, 15.426], [4.4, 3.028, 5.584], [5.254, 9.021, 10.234], [3.531, 5.275, 6.978], [4.917, 4.354, 9.576], [2.276, 4.0, 9.72], [7.236, 1.981, 5.833], [2.794, 10.474, 6.497], [9.833, 9.723, 6.244], [7.792, 6.409, 5.394], [0.422, 9.208, 11.755], [6.31, 2.549, 13.066], [3.943, 6.858, 6.605], [9.96, 1.356, 10.123], [7.516, 4.09, 9.017], [10.285, 4.07, 10.403], [2.828, 7.73, 5.791], [3.059, 2.506, 7.62], [2.815, 0.906, 7.849], [4.709, 0.68, 11.887], [5.694, 2.539, 20.745], [9.174, 7.857, 20.845], [4.931, 8.037, 16.434], [1.467, 5.199, 17.02], [0.492, 5.504, 24.063], [1.075, 8.068, 12.766], [3.199, 1.464, 16.653], [0.125, 1.064, 20.374], [2.243, 8.169, 22.958], [7.491, 5.505, 24.063], [9.406, 4.18, 17.25], [3.342, 2.482, 18.42], [7.492, 6.757, 22.48], [9.888, 0.34, 17.351], [9.241, 8.168, 22.961], [10.285, 3.51, 14.472], [7.489, 4.033, 22.676], [5.738, 2.917, 22.965], [0.49, 9.283, 22.676], [9.24, 4.357, 24.49], [7.492, 0.252, 24.069], [7.489, 1.506, 22.488], [3.971, 7.976, 18.772], [0.491, 0.252, 24.07], [5.746, 9.605, 24.491], [2.241, 4.355, 24.493], [1.811, 3.989, 19.101], [8.595, 5.571, 15.083], [7.494, 9.286, 22.672], [7.625, 2.308, 18.174], [9.204, 9.978, 15.556], [7.963, 9.182, 14.282], [5.736, 1.549, 24.442], [2.753, 10.106, 17.284], [2.239, 6.797, 24.431], [0.428, 7.096, 20.131], [5.741, 6.8, 24.433], [3.99, 5.505, 24.061], [3.88, 1.686, 20.279], [3.988, 4.032, 22.673], [9.239, 9.604, 24.494], [9.242, 1.547, 24.442], [10.08, 2.314, 16.956], [7.205, 8.3, 18.753], [6.899, 1.693, 16.54], [2.238, 1.545, 24.444], [8.989, 9.349, 18.561], [5.738, 4.359, 24.487], [2.376, 9.392, 19.133], [2.812, 7.48, 14.918], [5.735, 7.876, 20.891], [2.239, 2.914, 22.968], [0.491, 6.756, 22.478], [3.991, 6.757, 22.478], [2.243, 9.603, 24.489], [3.134, 5.52, 19.077], [9.243, 6.798, 24.435], [9.371, 6.78, 18.646], [2.283, 7.918, 20.775], [0.491, 1.505, 22.486], [0.32, 9.482, 19.52], [4.51, -0.027, 19.38], [9.239, 2.917, 22.967], [4.14, 6.728, 20.414], [3.988, 1.506, 22.486], [5.744, 8.169, 22.959], [1.473, 7.624, 18.214], [3.993, 0.252, 24.069], [3.996, 9.285, 22.675], [7.945, 4.494, 19.961], [7.643, 2.488, 20.147], [0.491, 4.032, 22.676], [3.848, 6.482, 13.121], [7.66, 4.994, 12.298], [8.974, 2.626, 12.216], [0.462, 10.117, 14.748], [2.275, 9.537, 13.907], [8.693, 0.454, 19.831], [1.786, 3.018, 14.0], [0.589, 5.188, 20.013], [6.436, 3.495, 15.697], [2.381, 3.062, 20.8], [9.454, 9.749, 12.176], [5.126, 0.815, 16.621], [2.869, 0.95, 14.564], [5.113, 5.165, 14.192], [5.624, 5.564, 19.859], [3.079, 6.641, 17.073], [0.467, 2.338, 18.799], [9.448, 8.306, 16.628], [2.378, 4.941, 13.728], [3.39, 5.695, 11.265], [7.442, 6.451, 20.161], [3.806, 3.137, 15.403], [9.8, 6.068, 16.641], [2.146, 0.484, 20.365], [5.51, 9.317, 17.795], [8.134, 3.664, 13.81], [8.265, 7.493, 12.232], [9.443, 2.632, 20.949]]}, "run_times": ["melt and quench of 2 cells with the learned potential PET-MAD, 64 runs (172 atoms): 2,159 to 5,336 s each on 4 vCPUs (AMD EPYC, Intel Xeon).", "r²SCAN relaxation, 128 runs (172 atoms): 265 to 5,356 s each on 16 vCPUs (AMD EPYC, Intel Xeon).", "HSE06 single point, 4 runs (172 atoms): 489 to 1,378 s each on 16 vCPUs (AMD EPYC, Intel Xeon)."]}